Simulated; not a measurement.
{"formula": "Mn5Ga2B2", "space_group": "Cmce", "property": "Bader charges", "method": {"name": "r²SCAN, with Bader's analysis of the density", "program": "our DFT code", "known_error": "In our tests on over 100 crystals, our DFT code's and VASP's mean charges of an element differed by 0.01 e in the median, and by about 0.3 e at most, in perchlorates, where our DFT code's match a calculation with all the electrons."}, "notes": ["Sites are numbered by element in the order of the structure's list, and are given only where an element's atoms differ by 0.05 e or more.", "A Bader charge is not an oxidation state: in a salt it's usually smaller, and in an alloy it also counts how the atoms share the space.", "Our own script averages the atoms' charges, and gives any maximum of the density on a bond between two like atoms of a non-metal or metalloid to those atoms.", "Electrons between the atoms, as in an electride, count as an atom's unless the density has a maximum there.", "The remaining notes are on the crystal's structure and ground state.", "r²SCAN can give a metal moments that are too large, or that the real one lacks, and can choose the wrong order."], "values": {"mean_charges_e": {"Mn": 0.48, "Ga": -0.27, "B": -0.93}, "charges_of_unlike_sites_e": {"Mn1": 0.33, "Mn2": 0.52}, "mean_basin_volumes_Å3": {"Mn": 10.8, "Ga": 16.0, "B": 8.8}}, "structure": {"cell": {"a": 13.478, "b": 5.558, "c": 5.52}, "sites": [["Mn", "4a", 0, 0, 0], ["Mn", "16g", 0.1073, 0.1759, 0.3193], ["Ga", "8d", 0.2321, 0, 0], ["B", "8f", 0, 0.1141, 0.6164]], "relaxed_in": "r²SCAN", "starting_structure": "a calculated one from the Alexandria database"}, "ground_state": {"method": "r²SCAN", "program": "our DFT code", "energy_above_hull_meV_per_atom": 91, "magnetic_order": "antiferromagnetic"}, "run_times": {"this_property": ["Our DFT code, r²SCAN single point with Bader charges (36 atoms, 240 k-points, spin-polarised): 3.6 min on 16 vCPUs (AMD EPYC)."]}}